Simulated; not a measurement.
{"formula": "GdNi2P2", "space_group": "I4/mmm", "property": "relaxed structure and formation energy", "method": {"name": "r²SCAN", "program": "dft", "known_error": "On compounds other than oxides and halides in our tests, it missed measured formation enthalpies by 0.06 eV per atom and volumes by 1.6% on average. Its competing phases and elements may have used any of our builds. Put on one zero, their energies agreed within 0.13 meV per atom in nine of ten, but about one magnetic run in fifty ended in another state."}, "notes": ["A learned potential took the relaxation's first steps, and DFT finished it. No distortion of lower symmetry was looked for, except any that an order of spins or orbitals brings, so the crystal may be unstable against one.", "The hull is built from a list of measured and predicted phases of these elements, in the same method. Most of those were relaxed by a learned potential and then loosely by DFT, which in a few left the potential's cell as it was.", "In our tests the cohesive energies of 22 transition metals missed by 0.4 eV per atom on average, and a compound carries its elements' errors in proportion.", "The states at the Fermi level are averaged over about 0.1 eV.", "Our list of phases has no other structure of this formula, so none was compared.", "r²SCAN can choose the wrong magnetic order in a metal."], "structure": {"cell": {"a": 3.885, "c": 9.359}, "sites": [["Gd", "2a", 0, 0, 0], ["Ni", "4d", 0, 0.5, 0.25], ["P", "4e", 0, 0, 0.3748]], "relaxed_in": "r²SCAN", "before_relaxation": {"source": "a calculated one from the Materials Project", "space_group": "I4/mmm", "cell": {"a": 3.882, "c": 9.368}, "sites": [["Gd", "2a", 0, 0, 0], ["Ni", "4d", 0, 0.5, 0.25], ["P", "4e", 0, 0, 0.375]]}}, "values": {"formation_energy_eV_per_atom": -1.068, "energy_above_hull_meV_per_atom": 0, "cohesive_energy_eV_per_atom": 5.09, "band_gap_eV": 0.0, "states_at_fermi_level_per_eV_per_atom": 0.31, "unenhanced_sommerfeld_coefficient_mJ_per_K2_per_mol_of_atoms": 0.74, "density_g_per_cm3": 7.91, "volume_Å3_per_atom": 14.12, "magnetic_order": "antiferromagnetic", "kind_of_order_is_decided_in_this_method": true, "net_moment_μB_per_formula_unit": 0.0, "dimensions_of_bonding": 3, "is_polar": false, "nearest_neighbours_Å": {"Ni–P": 2.27, "Gd–P": 2.99}, "neighbours": {"Gd": "8 P at 2.99 Å and 8 Ni at 3.04 Å [2 more P at 3.51 Å]", "Ni": "4 P at 2.27 Å, 4 Ni at 2.75 Å and 4 Gd at 3.04 Å [NiP₄ tetrahedron, angles 105 to 118°]", "P": "4 Ni at 2.27 Å, 1 P at 2.34 Å and 4 Gd at 2.99 Å"}, "shortest_distances_of_other_pairs_Å": {"Gd–Gd": 3.88}, "lowest_mixture_of_other_formulas": [{"formula": "Gd2Ni3P4", "space_group": "P-4m2", "share_of_atoms": 0.568, "formation_energy_eV_per_atom": -1.106, "structure_is_by_analogy": true}, {"formula": "Gd6Ni20P13", "space_group": "P-6", "share_of_atoms": 0.41, "formation_energy_eV_per_atom": -0.942, "structure_is_by_analogy": true}, {"formula": "GdP", "space_group": "Fm-3m", "share_of_atoms": 0.021, "formation_energy_eV_per_atom": -1.79, "structure_is_from": "the Materials Project"}], "energy_above_that_mixture_meV_per_atom": -15}, "notes_on_the_results": {"notes": ["Through its 8 P, Gd shares faces with 4 Gd, edges with 4 Gd and 8 Ni, and corners with 16 Ni. Through its 4 P, Ni shares edges with 4 Gd and 4 Ni, and corners with 8 Gd and 4 Ni (Ni–P–Ni 118°).", "The formation energy is relative to ferromagnetic hcp Gd, ferromagnetic fcc Ni and black P (measured enthalpies usually start from red P or else from white P, which lies higher).", "The relaxed crystal is itself among the listed phases, one from the Materials Project, and the Materials Project or the COD lists a sample in its space group."]}, "run_times": {"relaxation_and_ground_state": ["r²SCAN single point, 5 runs (spin-polarised): from 6 s (5 atoms, 147 k-points) to 20 s (10 atoms, 300 k-points, light settings) on 4 vCPUs (AMD EPYC), summing to 69 s.", "r²SCAN single point, 2 runs (10 atoms, spin-polarised): 13 s (300 k-points, light settings) and 16 s (800 k-points) on 16 vCPUs (AMD EPYC).", "r²SCAN relaxation (5 atoms, 512 k-points, spin-polarised, 4 steps): 14 s on 4 vCPUs (AMD EPYC).", "r²SCAN single point with band energies (10 atoms, 800 k-points, bands at 432 k-points, spin-polarised): 32 s on 16 vCPUs (AMD EPYC).", "Together these used 22 vCPU-minutes."]}}